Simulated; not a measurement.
{"fragment": "COOH", "formula": "CHO2", "covered_by": "I*, 6 in the cell, or 5.3 a nm²", "face": "Mo(110)", "about": "Part of a network of reactions for the thermal atomic layer deposition of Mo on itself. The slab was cut from the crystal at rev-vdW-DF2's lattice (a = 3.149 Å), and is 6.7 Å thick, with its lowest 50% of atoms held. In rev-vdW-DF2's tests of this slab with Cl, CO and an adatom, a finer k-mesh than the energies' moved an energy of adsorption by up to 0.03 eV (1.5%), a wider cell (where the site was the same) by 0.02 eV (0.8%), and more held layers by 0.02 eV (0.9%), where the percentages are of those energies' mean size. ", "method": "Plane-wave PAW DFT in our DFT code. rev-vdW-DF2 made the structures and vibrations, from starts that learned potentials proposed, and r²SCAN+rVV10, optB88-vdW and RPBE are single points on those structures. optB88-vdW is close kin to rev-vdW-DF2, so their agreement shows little. RPBE has no dispersion, so it binds large fragments too weakly, to the slab and to each other. A star marks what is adsorbed. Energies are electronic, with no zero-point energy unless they say so. PET-MAD ran with D3 dispersion. The slab is Mo64, with its lowest 32 atoms held, in a cell of 1.12 nm² by 22.5 Å, with a dipole correction. Its k-mesh is 2×2 shifted for structures and 3×3 for energies, which are extrapolated from a Gaussian smearing of 0.2 eV. Each energy had a search for lower electronic states. rev-vdW-DF2's also tested for a magnet, and the other methods have spin only where it found one. In a bond or a structure the slab's atoms are marked (s) and the layer's (l), and z is from the slab's highest atom under the layer alone. Atoms count as bonded within 1.22 times the sum of their covalent radii plus 0.1 Å, and hollows of different stacking aren't told apart. Wavenumbers are with the slab held still, so by the reduced mass the stretch of a bond to one of its atoms is too low, by up to about half where that atom is much the lighter. The layer is held still too, so the stretch of a heavy atom's bond to one of its light atoms can be several times too low. The layer's copies are spectators, and whatever the equation names is added to them. Every structure has that same count, which stay whole on the slab but are arranged anew, and its energy is taken against the layer alone, as its own search arranged it, which needn't be the lowest way. What is added can squeeze the spectators into the rest of a small cell, which can cost more than on a wide face at this coverage. Only a metal atom that is added, bare or in a complex, may bond to spectators, and not if one of its ligands is their like. Any other bond to one counts as another species, and so as another step. Whether such a layer would form, or last at a process's temperature, isn't tested here.", "the_layer_alone_in_rev-vdW-DF2": {"copies_by_their_bonds": {"I to 3 Mo": 6}}, "known_errors": ["Against 9 binding energies of H, O and small molecules on Ru, Rh and Ir, derived from measurements, the mean absolute error was 0.33 eV (29% of the mean size) in rev-vdW-DF2, 0.49 (43%) in r²SCAN+rVV10, 0.33 (29%) in optB88-vdW and 0.29 (25%) in RPBE. In rev-vdW-DF2, all of them were too strong. RPBE's error is mostly that of NH₃ and two alkanes, which it binds too weakly or not at all. In rev-vdW-DF2, 7 differences between them of over 0.2 eV (0.61 on average) were 25% off, and 100% had the right sign. So rev-vdW-DF2 missed our pass mark (0.2 eV and 25%, with differences under 50% off and 85% right in sign). Trends between faces are barely tested. No measured case had a halogen, a precursor or a large ligand, or was on Mo or a compound.", "That check is of clean faces. Among spectators only two values were checked, water's binding among O on Ru and CO's barrier to burning among O on Rh (with 0.44 of a layer, against the measured 0.5), and the mean absolute error was 0.18 eV (20% of the mean size) in rev-vdW-DF2, 0.33 (37%) in r²SCAN+rVV10, 0.18 (21%) in optB88-vdW and 0.27 (30%) in RPBE. These are too few for a pass.", "A lower arrangement may exist. A fragment that is no step's reactant has seldom had such a start.", "Of 161 random states and tops on covered faces, a search twice as long from another seed found one lower by over 0.1 eV for 29 (18%), by 1.12 eV at most, and only a higher one for 25. It found one for 1 of the 2 that had none.", "In 14 random cases with no spin in the narrower cells, VASP's r²SCAN+rVV10 gave the saddles' heights over their two ends within 0.008 eV of this program's on average (1.0% of their mean size), and 0.04 eV at worst."], "search": "The learned potential PET-MAD relaxed 72 starts, and then 32 changes to the lowest. Some were set aside, as it bonded to a spectator (17 starts); it broke up (2 starts). Another learned potential relaxed the lowest again. DFT relaxed 5 of the proposed structures.", "reaction": "2 H2O(g) + CH4(g) → COOH* + 3.5 H2(g)", "its_energy_eV": {"covered": {"rev-vdW-DF2": 1.18, "r²SCAN+rVV10": 1.32, "optB88-vdW": 1.15, "RPBE": 2.38, "range": "1.23 eV, 82% of their mean size (0.17 eV without RPBE)", "signs": "agree"}, "clean": {"rev-vdW-DF2": 0.56, "r²SCAN+rVV10": 0.6, "optB88-vdW": 0.51, "RPBE": 1.54}}, "rise_from_the_clean_face_eV": {"rev-vdW-DF2": 0.62, "r²SCAN+rVV10": 0.72, "optB88-vdW": 0.64, "RPBE": 0.84, "range": "0.22 eV, 31% of their mean size (0.10 eV without RPBE)", "signs": "agree"}, "in_rev-vdW-DF2": {"bonded": "O to 2 Mo; C to 2 Mo", "bonded_on_the_clean_face": "O to 3 Mo; C to 3 Mo", "bonds_to_the_slab_Å": {"O1–Mo(s)": [2.15, 2.22], "C2–Mo(s)": [2.1, 2.66]}, "own_bonds_Å": {"O1–C2": 1.34, "C2–O3": 1.35, "O3–H4": 0.98}, "bader_charge_e": -0.88, "bader_charges_e": {"O1": -1.12, "C2": 0.76, "O3": -1.08, "H4": 0.56}, "work_function_eV": {"the_layer_alone": 4.17, "with_it": 4.23}, "wavenumbers_cm-1": "94 149 229 279 352 454 559 666 1003 1135 1270 3558", "to_the_nearest_spectators_Å": ["C2–I(l) 3.48", "O3–I(l) 3.53", "H4–I(l) 3.68"], "structure_Å": "O1 0.00 0.00 1.70; C2 -1.26 -0.47 1.67; O3 -1.79 -0.46 2.92; H4 -2.70 -0.81 2.84; Mo(s) 0.79 -1.33 0.10; Mo(s) -0.16 1.20 -0.09; Mo(s) -2.00 -1.33 -0.10; I(l) 0.81 -3.18 2.33; I(l) -2.86 2.84 2.30; I(l) -6.13 -2.00 2.25"}, "run_times": ["a search for a fragment's layers with the learned potential PET-MAD (74 atoms): 528 s on 16 vCPUs (AMD EPYC).", "anneals by molecular dynamics, and relaxations with a learned potential, and not DFT (70 atoms): 91 s on one shared H100.", "relaxations with a learned potential, and not DFT, 2 runs (70 to 74 atoms): 1 s each on one shared H100.", "rev-vdW-DF2 relaxation of a slab in our DFT code, 9 runs (70 to 74 atoms): 46 to 246 s each on 16 vCPUs (AMD EPYC, Intel Xeon).", "rev-vdW-DF2 single point on a slab in our DFT code, with a search for lower electronic states, 4 runs (70 to 74 atoms): 26 to 712 s each on 16 vCPUs (AMD EPYC, Intel Xeon).", "a search for a fragment's poses with the learned potential PET-MAD (68 atoms): 92 s on 16 vCPUs (AMD EPYC).", "a search for a fragment's poses among spectators with the learned potential PET-MAD (74 atoms): 463 s on 16 vCPUs (Intel Xeon).", "r²SCAN+rVV10 single point on a slab in our DFT code, with a search for lower electronic states, 2 runs (70 to 74 atoms): 207 to 280 s each on 16 vCPUs (AMD EPYC, Intel Xeon).", "optB88-vdW single point on a slab in our DFT code, with a search for lower electronic states, 2 runs (70 to 74 atoms): 42 to 87 s each on 16 vCPUs (AMD EPYC, Intel Xeon).", "RPBE single point on a slab in our DFT code, with a search for lower electronic states, 2 runs (70 to 74 atoms): 35 to 51 s each on 16 vCPUs (AMD EPYC).", "rev-vdW-DF2 force constants of an adsorbate by finite differences in our DFT code (74 atoms): 537 s on 16 vCPUs (AMD EPYC)."]}